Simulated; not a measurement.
{"formula": "C7H13NO4", "space_group": "Pc", "property": "refractive index and optical absorption", "method": {"name": "r²SCAN+rVV10 by independent particles, moved to HSE06's gap, without excitons, local fields, phonons or spin–orbit coupling", "program": "dft", "known_error": "In our tests on three crystals of molecules or rare-gas atoms the refractive index was 6 to 9% too high, partly because their relaxed cells are denser than the measured ones."}, "notes": ["The onsets rest on HSE06's gap, which is too narrow in such crystals, and leave out excitons, which lower a real edge and so take back much of that error, or reverse it. In our two tests, that gap lay 0.3 and 0.4 eV above the measured edge of absorption.", "Coordinates of k are in the reciprocal axes of the conventional cell.", "The remaining notes are on the crystal's structure and ground state.", "In a crystal of molecules, the gap in r²SCAN+rVV10 was typically 35 to 45% narrower than by G₀W₀ in our tests."], "values": {"refractive_index_at_long_wavelengths": 1.6, "electronic_permittivity": 2.54, "refractive_index_at_589_nm": 1.61, "refractive_index_at_589_nm_by_polarisation": {"at 44° from a": 1.57, "along b": 1.59, "at 16° from c": 1.66}, "birefringence_at_long_wavelengths": 0.083, "birefringence_at_589_nm": 0.089, "abbe_number": 63, "onset_of_direct_absorption_at_1_per_μm_eV": 6.64, "onset_above_band_gap_eV": 0.03, "onset_of_direct_absorption_at_10_per_μm_eV": 6.71, "direct_absorption_at_589_nm_per_μm": 0, "efficiency_of_an_ideal_solar_cell_0.5_μm_thick_by_direct_absorption_percent": 0.0}, "structure": {"cell": {"a": 7.155, "b": 6.902, "c": 8.997, "beta": 118.18}, "sites": [["C", "2a", 0, 0.0335, 0], ["C", "2a", 0.1093, 0.226, 0.0779], ["C", "2a", 0.2724, 0.201, 0.5507], ["C", "2a", 0.3072, 0.2677, 0.0593], ["C", "2a", 0.4588, 0.0966, 0.1122], ["C", "2a", 0.7065, 0.3828, 0.5109], ["C", "2a", 0.8528, 0.4489, 0.0897], ["H", "2a", 0.1581, 0.2148, 0.2123], ["H", "2a", 0.1927, 0.3016, 0.4457], ["H", "2a", 0.2082, 0.2184, 0.8172], ["H", "2a", 0.3915, 0.2751, 0.6641], ["H", "2a", 0.3905, 0.3897, 0.142], ["H", "2a", 0.5, 0.0502, 0.2406], ["H", "2a", 0.6028, 0.1392, 0.1076], ["H", "2a", 0.5435, 0.435, 0.4609], ["H", "2a", 0.7276, 0.3161, 0.4103], ["H", "2a", 0.7335, 0.2761, 0.6085], ["H", "2a", 0.8502, 0.0265, 0.0046], ["H", "2a", 0.9428, 0.4568, 0.9056], ["H", "2a", 0.966, 0.0171, 0.8683], ["O", "2a", 0.127, 0.1228, 0.6004], ["O", "2a", 0.2542, 0.3291, 0.8936], ["O", "2a", 0.3647, 0.0595, 0.4954], ["O", "2a", 0.8679, 0.3701, 0.219], ["N", "2a", 0.9615, 0.3861, 0.0116]], "relaxed_in": "r²SCAN+rVV10", "starting_structure": "a measured one from the Crystallography Open Database"}, "ground_state": {"method": "r²SCAN+rVV10", "program": "dft", "energy_above_hull_meV_per_atom": 185, "magnetic_order": "none"}, "notes_on_the_results": {"notes": ["Every transition is moved up by 1.15 eV, which makes the least direct gap 6.61 eV, as in HSE06. That is also its band gap.", "The transition across r²SCAN+rVV10's least direct gap, at the zone-boundary point k = (0, 0.5, 0), is weak: its Kane energy 2|p|²/m is 0.14 eV, as a mean over polarisations. The first transition at that point whose mean Kane energy is 1 eV or more lies 0.32 eV higher. But absorption is strong just above that gap, so the transition across the least direct gap doesn't describe the edge.", "Some polarisation reaches 1 per μm at 6.61 eV, and at 6.72 eV all of them do, a spread of 0.11 eV. The first polarisation lies along b and the last at 54° from a, 90° apart.", "Up to 14 eV, the mean ε₂, smoothed by 0.1 eV, has peaks of 2.0 at 6.9 eV, 0.83 at 7.8 eV and 1.7 at 9.5 eV.", "The remaining notes are on the crystal's structure and ground state.", "Its volume ends 8% smaller than in the measured structure from which it began. The calculation leaves out thermal and zero-point expansion."]}, "run_times": {"this_property": ["HSE06 single point with band energies (50 atoms, 20 k-points, bands at 8 k-points): 51 s on 16 vCPUs (Intel Xeon).", "r²SCAN+rVV10 single point with independent-particle optics (50 atoms, 48 k-points, 12-point k-mesh for the optics, 176 bands, k·p interpolation between the k-points): 43 s on 16 vCPUs (Intel Xeon).", "r²SCAN+rVV10 single point with independent-particle optics (50 atoms, 48 k-points, 1 k-point for the optics, 75 empty bands): 34 s on 16 vCPUs (Intel Xeon).", "Together these used 34 vCPU-minutes."]}}